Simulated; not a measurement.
{"material": "amorphous Si₀.₆La₀.₄O₁.₈ on monolayer WSe₂", "family": "amorphous insulators on monolayer channels", "design": {"channel": "WSe2", "host": "Si", "guest": "La", "share": 0.4, "nitrogen": 0}, "what": "one periodic stack of amorphous Si₀.₆La₀.₄O₁.₈ and monolayer WSe₂, with two interfaces", "formula": "La18W12H8O85Se24Si27", "method": "A stack is periodic, with one perfect trigonal prismatic sheet of 12 formula units between the two faces of a film of the insulator. The film was melted and quenched alone by the learned potential PET-MAD, with every mass set to 25 u, and four hydrogens on each face, which extra anions balance (two H₂O in an oxide). Restraints kept it within 21 Å, the anions apart, and each hydrogen on an anion near its face. That potential, with D3's dispersion, laid the sheet on the film and set the stack's height. Then r²SCAN+rVV10 relaxed its atoms for up to about eight steps at Γ, and r²SCAN at one other k-point lined up the sheet and the film's middle by the potentials at their atoms. The insulator's edges are medians over 6 cells of the glass alone, which PET-MAD quenched and r²SCAN relaxed. They are from PBE0 with 1/ε∞ of exact exchange, in one snapshot of PET-MAD's zero-point and 300 K vibrations. The sheet is cut from the 2H crystal, as r²SCAN+rVV10 relaxes that. Its edges are the free sheet's in HSE06, each moved as spin–orbit coupling moves r²SCAN's. The code is our DFT code, but for the crystal, the spin–orbit shifts and the glass's ε∞, which are VASP's.", "check_against_measurements": {"summary": "This method failed its check, against 20 barriers for holes by photoemission on MoS₂ and WS₂ of one or more layers. A change of insulator was 1.31 eV off (root mean square), where 0.5 was allowed and predicting no change gives 1.28. The values were 1.0 eV off, and the worst, one each of TiO₂ and ZnO, 2.5 eV. Three changes of channel on silica were 0.95 eV off, against 0.57. Six conduction edges by internal photoemission were from 0.4 eV too low to 1.4 eV too high. These figures are from before hydrogen was tethered to the anions in the melt. The channel's gap, which the barrier for electrons subtracts, is unchecked, as are the density, the permittivity and the bonds.", "properties": {}}, "caveats": ["The barriers rest on the dipoles of the film's faces, which the potential and the assumed amount of hydrogen set, and the standard errors leave that out. The potential feels no long-range field, and nothing keeps a film unpolarised. So a stack's barriers are for the film's middle, between faces whose own can differ by 2 eV. An insulator that is grown on a sheet may meet it quite differently, and its screening of the sheet's gap isn't included.", "A stack has a gap if r²SCAN gives it over 0.3 eV at its one k-point. The others are averaged in, and the mean is unsound if they are the majority.", "By our own rule, a cell is partly crystallised if its cations' strongest Bragg peak is over half a perfect crystal's. Glassy ones have 0.15 to 0.4 of it, and some lie between.", "The hybrid's gaps of these glasses can miss those of real films by about 2 eV either way. Silica's is 9.9 eV against a measured 8.9 (Afanas'ev and Stesmans, 2000).", "The quick quench leaves defects in some films, such as molecules of water, or silicon with under four anions."], "against_photoemission": "This very pair wasn't compared. In the check's SiO₂ on multilayer WSe₂, the insulator's conduction edge over the channel's valence edge is 0.41 eV below one group's measured value. This design may miss by another amount.", "this_stack": {"electron_barrier_ev": 2.717, "hole_barrier_ev": 2.874, "r2scan_gap_at_one_k_point_ev": 2.228}, "mean_of_all_stacks": {"electron_barrier_ev": 2.546, "hole_barrier_ev": 3.045, "percent_with_a_gap": 100.0}, "partly_crystallised": false, "strongest_bragg_peak_of_the_cations": 0.167, "closest_pair_across_without_hydrogen": {"atoms": "Se–O", "angstrom": 3.04}, "hydrogens_on_no_anion": 0, "oxygens_with_two_or_more_hydrogens": 0, "silicons_with_under_four_anions": 0, "quench_ps": 14.1, "structure_from_learned_potential": {"lattice_angstrom": [[11.424, 0.0, 0.0], [-5.712, 9.894, 0.0], [0.0, 0.0, 26.672]], "sites_fractional": [["W", 0.1544, 0.662, 0.0572], ["Se", 0.8214, 0.3304, 0.9949], ["Se", 0.8209, 0.3299, 0.1197], ["W", 0.3205, 0.9985, 0.0567], ["Se", 0.9871, 0.6624, 0.9958], ["Se", 0.988, 0.6649, 0.1184], ["W", 0.1541, 0.1641, 0.0573], ["Se", 0.8205, 0.8305, 0.9949], ["Se", 0.8214, 0.8306, 0.12], ["W", 0.3198, 0.496, 0.0576], ["Se", 0.9875, 0.164, 0.995], ["Se", 0.988, 0.1642, 0.1199], ["W", 0.4879, 0.8298, 0.0576], ["Se", 0.1544, 0.496, 0.9947], ["Se", 0.154, 0.4971, 0.1201], ["W", 0.488, 0.3309, 0.0577], ["Se", 0.1532, 0.9977, 0.9947], ["Se", 0.1543, 0.9975, 0.1195], ["W", 0.655, 0.6637, 0.0576], ["Se", 0.3214, 0.3302, 0.9954], ["Se", 0.3206, 0.3302, 0.12], ["W", 0.8219, 0.9972, 0.0576], ["Se", 0.487, 0.6623, 0.9956], ["Se", 0.4876, 0.6625, 0.1193], ["W", 0.6551, 0.1647, 0.0575], ["Se", 0.3216, 0.8294, 0.9955], ["Se", 0.3198, 0.832, 0.1183], ["W", 0.8195, 0.4952, 0.0574], ["Se", 0.4892, 0.165, 0.9949], ["Se", 0.4867, 0.1629, 0.1194], ["W", 0.9873, 0.832, 0.0571], ["Se", 0.6541, 0.4968, 0.9951], ["Se", 0.6546, 0.497, 0.12], ["W", 0.9877, 0.3307, 0.0575], ["Se", 0.6546, 0.997, 0.9955], ["Se", 0.6539, 0.997, 0.12], ["O", 0.0295, 0.8161, 0.887], ["La", 0.7009, 0.0256, 0.4606], ["O", 0.9015, 0.3757, 0.8078], ["O", 0.0518, 0.4392, 0.4438], ["Si", 0.3021, 0.036, 0.8396], ["O", 0.9236, 0.6493, 0.5747], ["Si", 0.0407, 0.5163, 0.7962], ["Si", 0.3126, 0.2819, 0.5379], ["O", 0.6605, 0.4494, 0.4597], ["O", 0.3203, 0.3849, 0.694], ["Si", 0.0219, 0.585, 0.5841], ["Si", 0.4865, 0.5827, 0.5836], ["Si", 0.6719, 0.6014, 0.4492], ["Si", 0.8092, 0.4456, 0.3519], ["O", 0.773, 0.8976, 0.7641], ["O", 0.6623, 0.9572, 0.6047], ["O", 0.2274, 0.2945, 0.4931], ["La", 0.9594, 0.8559, 0.5365], ["Si", 0.2598, 0.0893, 0.6127], ["O", 0.3275, 0.9673, 0.4758], ["Si", 0.7167, 0.0182, 0.3376], ["Si", 0.9085, 0.8799, 0.7528], ["O", 0.788, 0.9392, 0.37], ["O", 0.8834, 0.9297, 0.6174], ["O", 0.1712, 0.4906, 0.6796], ["La", 0.4913, 0.5204, 0.3307], ["O", 0.2452, 0.1337, 0.8502], ["O", 0.5548, 0.1768, 0.4571], ["O", 0.4584, 0.3559, 0.2747], ["O", 0.8814, 0.5831, 0.3848], ["O", 0.1791, 0.6746, 0.573], ["O", 0.9286, 0.7895, 0.7958], ["Si", 0.9321, 0.093, 0.3766], ["La", 0.7809, 0.5801, 0.6539], ["La", 0.5151, 0.0163, 0.2445], ["O", 0.9479, 0.141, 0.4344], ["O", 0.8119, 0.7001, 0.4771], ["Si", 0.043, 0.7805, 0.8287], ["O", 0.2396, 0.9606, 0.5813], ["O", 0.7343, 0.1046, 0.7965], ["O", 0.7889, 0.2079, 0.5095], ["Si", 0.4504, 0.6694, 0.4851], ["O", 0.5142, 0.0646, 0.5459], ["O", 0.6997, 0.7081, 0.293], ["O", 0.9113, 0.1636, 0.5944], ["La", 0.4148, 0.6255, 0.8199], ["O", 0.3314, 0.9804, 0.8938], ["Si", 0.9983, 0.5702, 0.2753], ["O", 0.25, 0.412, 0.3923], ["O", 0.6039, 0.0085, 0.376], ["O", 0.0533, 0.0748, 0.3572], ["O", 0.6024, 0.9395, 0.7211], ["O", 0.9863, 0.6992, 0.2901], ["O", 0.4697, 0.305, 0.3944], ["O", 0.5737, 0.7943, 0.8805], ["O", 0.0362, 0.5692, 0.7388], ["La", 0.5548, 0.9933, 0.8693], ["Si", 0.5611, 0.3018, 0.2824], ["La", 0.0473, 0.1426, 0.6698], ["La", 0.9213, 0.5415, 0.4682], ["O", 0.952, 0.4416, 0.5547], ["Si", 0.1191, 0.6003, 0.687], ["O", 0.8595, 0.1233, 0.7082], ["O", 0.1833, 0.052, 0.6646], ["O", 0.8524, 0.7806, 0.7034], ["O", 0.6666, 0.3381, 0.6476], ["O", 0.5896, 0.5371, 0.7027], ["O", 0.3513, 0.8434, 0.297], ["La", 0.7252, 0.2052, 0.5917], ["O", 0.3984, 0.2155, 0.5146], ["Si", 0.3133, 0.6967, 0.2732], ["La", 0.3913, 0.9227, 0.743], ["Si", 0.206, 0.5116, 0.4201], ["O", 0.924, 0.446, 0.3165], ["O", 0.8632, 0.1621, 0.3418], ["O", 0.4988, 0.8135, 0.4598], ["La", 0.0175, 0.2862, 0.5105], ["La", 0.1766, 0.2659, 0.8141], ["Si", 0.1696, 0.9093, 0.4552], ["O", 0.2989, 0.4359, 0.8763], ["O", 0.6393, 0.2867, 0.2312], ["O", 0.4093, 0.6011, 0.633], ["O", 0.2008, 0.1746, 0.5788], ["O", 0.4174, 0.6463, 0.7255], ["Si", 0.5134, 0.2233, 0.6646], ["La", 0.8892, 0.778, 0.3449], ["O", 0.6666, 0.9756, 0.2814], ["O", 0.9707, 0.202, 0.8427], ["Si", 0.595, 0.312, 0.4236], ["O", 0.4955, 0.0739, 0.6668], ["O", 0.4076, 0.4282, 0.564], ["O", 0.3865, 0.6238, 0.297], ["O", 0.3875, 0.7604, 0.2173], ["O", 0.2365, 0.6442, 0.3891], ["O", 0.0359, 0.6356, 0.8291], ["O", 0.1858, 0.9164, 0.3954], ["La", 0.3694, 0.8584, 0.5966], ["O", 0.1724, 0.5018, 0.8022], ["O", 0.6397, 0.6383, 0.6016], ["O", 0.4269, 0.83, 0.8101], ["O", 0.0789, 0.7629, 0.4802], ["O", 0.4953, 0.1473, 0.302], ["O", 0.4413, 0.0813, 0.8107], ["Si", 0.3286, 0.5313, 0.6856], ["La", 0.6415, 0.7803, 0.6802], ["O", 0.4701, 0.2717, 0.7155], ["O", 0.4201, 0.4224, 0.783], ["Si", 0.4591, 0.4068, 0.727], ["O", 0.2944, 0.5646, 0.4733], ["O", 0.9967, 0.5567, 0.6459], ["La", 0.2329, 0.2027, 0.4127], ["O", 0.9085, 0.4949, 0.2241], ["O", 0.6717, 0.6311, 0.3907], ["O", 0.8228, 0.9675, 0.5259], ["La", 0.3641, 0.8658, 0.384], ["O", 0.1518, 0.6021, 0.2654], ["O", 0.1155, 0.0072, 0.475], ["O", 0.749, 0.1981, 0.8824], ["O", 0.7309, 0.3274, 0.3949], ["O", 0.4656, 0.6861, 0.5467], ["O", 0.2434, 0.7518, 0.6793], ["O", 0.4161, 0.214, 0.6181], ["O", 0.0321, 0.0315, 0.7475], ["O", 0.1907, 0.8977, 0.8079], ["Si", 0.4443, 0.1049, 0.5025], ["Si", 0.8131, 0.9979, 0.5849], ["Si", 0.8473, 0.2284, 0.8356], ["O", 0.5401, 0.5976, 0.4735], ["Si", 0.7488, 0.0272, 0.7479], ["O", 0.6837, 0.4255, 0.3164], ["H", 0.927, 0.556, 0.1964], ["H", 0.6807, 0.7738, 0.278], ["H", 0.7316, 0.3611, 0.2251], ["H", 0.4136, 0.7069, 0.1973], ["H", 0.3395, 0.4073, 0.9016], ["H", 0.6312, 0.7816, 0.9035], ["H", 0.003, 0.7426, 0.9103], ["H", 0.2583, 0.949, 0.9176]]}, "structure_after_r2scan": {"lattice_angstrom": [[11.424, 0.0, 0.0], [-5.712, 9.894, 0.0], [0.0, 0.0, 26.672]], "sites_fractional": [["W", 0.1364, 0.6471, 0.0572], ["Se", 0.8029, 0.3159, 0.9945], ["Se", 0.8039, 0.3155, 0.1202], ["W", 0.3021, 0.9822, 0.0568], ["Se", 0.9683, 0.6471, 0.9955], ["Se", 0.9698, 0.6507, 0.1185], ["W", 0.1363, 0.149, 0.0574], ["Se", 0.8023, 0.8157, 0.9942], ["Se", 0.8037, 0.8161, 0.12], ["W", 0.3013, 0.4807, 0.0576], ["Se", 0.9696, 0.1493, 0.9944], ["Se", 0.9696, 0.149, 0.12], ["W", 0.4687, 0.8147, 0.0577], ["Se", 0.1362, 0.481, 0.9941], ["Se", 0.1356, 0.4817, 0.1205], ["W", 0.4698, 0.3165, 0.0582], ["Se", 0.1365, 0.9839, 0.9942], ["Se", 0.1362, 0.9824, 0.1199], ["W", 0.6373, 0.6487, 0.0574], ["Se", 0.3033, 0.3153, 0.9951], ["Se", 0.302, 0.315, 0.1206], ["W", 0.8034, 0.9823, 0.0573], ["Se", 0.4687, 0.6475, 0.9951], ["Se", 0.4698, 0.6473, 0.1194], ["W", 0.6373, 0.1504, 0.0576], ["Se", 0.3025, 0.8135, 0.995], ["Se", 0.301, 0.8159, 0.1194], ["W", 0.8009, 0.4802, 0.0577], ["Se", 0.4707, 0.1509, 0.9952], ["Se", 0.4685, 0.1476, 0.1202], ["W", 0.9697, 0.8176, 0.0567], ["Se", 0.6354, 0.4814, 0.9948], ["Se", 0.6364, 0.4825, 0.1209], ["W", 0.9695, 0.3159, 0.0573], ["Se", 0.6356, 0.9824, 0.9954], ["Se", 0.6361, 0.9821, 0.1201], ["O", 0.0347, 0.8165, 0.8887], ["La", 0.6998, 0.027, 0.4605], ["O", 0.9028, 0.3764, 0.8103], ["O", 0.0458, 0.445, 0.4459], ["Si", 0.3045, 0.0346, 0.8426], ["O", 0.9265, 0.6534, 0.5762], ["Si", 0.0425, 0.5162, 0.7981], ["Si", 0.3158, 0.2878, 0.5377], ["O", 0.6601, 0.4522, 0.4577], ["O", 0.3263, 0.3905, 0.6893], ["Si", 0.0239, 0.5881, 0.5861], ["Si", 0.4937, 0.5887, 0.5824], ["Si", 0.6742, 0.6054, 0.4472], ["Si", 0.8236, 0.4529, 0.3522], ["O", 0.7772, 0.9017, 0.7647], ["O", 0.6608, 0.9615, 0.6048], ["O", 0.2299, 0.3028, 0.4939], ["La", 0.9593, 0.8597, 0.5379], ["Si", 0.2595, 0.0921, 0.6111], ["O", 0.3252, 0.9733, 0.4709], ["Si", 0.7193, 0.02, 0.339], ["Si", 0.9125, 0.8832, 0.7537], ["O", 0.7886, 0.9431, 0.3736], ["O", 0.8812, 0.9349, 0.6192], ["O", 0.1766, 0.4969, 0.6786], ["La", 0.5284, 0.5424, 0.3239], ["O", 0.2487, 0.1319, 0.8556], ["O", 0.554, 0.1811, 0.4543], ["O", 0.4901, 0.3792, 0.2659], ["O", 0.8951, 0.5881, 0.3862], ["O", 0.1817, 0.6758, 0.5752], ["O", 0.9305, 0.7921, 0.7974], ["Si", 0.9339, 0.096, 0.3784], ["La", 0.784, 0.5819, 0.6557], ["La", 0.5269, 0.0237, 0.2451], ["O", 0.9498, 0.1458, 0.4359], ["O", 0.8058, 0.7006, 0.4802], ["Si", 0.0448, 0.7816, 0.8297], ["O", 0.238, 0.9639, 0.579], ["O", 0.7373, 0.1058, 0.7986], ["O", 0.7875, 0.2142, 0.5083], ["Si", 0.4492, 0.6695, 0.4819], ["O", 0.5113, 0.0638, 0.5423], ["O", 0.735, 0.7307, 0.2907], ["O", 0.9106, 0.1693, 0.595], ["La", 0.4181, 0.6281, 0.818], ["O", 0.3315, 0.9705, 0.8952], ["Si", 0.0173, 0.5747, 0.2773], ["O", 0.2292, 0.4031, 0.3938], ["O", 0.6033, 0.0116, 0.3755], ["O", 0.054, 0.0748, 0.3591], ["O", 0.6082, 0.9464, 0.7214], ["O", 0.0096, 0.7062, 0.292], ["O", 0.4749, 0.3127, 0.3901], ["O", 0.5769, 0.7919, 0.88], ["O", 0.0392, 0.5671, 0.7405], ["La", 0.5571, 0.9908, 0.8694], ["Si", 0.585, 0.3176, 0.2776], ["La", 0.0511, 0.1477, 0.6708], ["La", 0.9164, 0.5427, 0.4715], ["O", 0.9512, 0.4439, 0.5569], ["Si", 0.1227, 0.6044, 0.6886], ["O", 0.8679, 0.132, 0.7113], ["O", 0.1837, 0.0539, 0.6632], ["O", 0.8558, 0.7836, 0.7044], ["O", 0.6661, 0.3397, 0.647], ["O", 0.5928, 0.5367, 0.7039], ["O", 0.3589, 0.8507, 0.2968], ["La", 0.7236, 0.2098, 0.5896], ["O", 0.397, 0.2181, 0.5125], ["Si", 0.3291, 0.7051, 0.2745], ["La", 0.3965, 0.933, 0.7432], ["Si", 0.1975, 0.512, 0.4203], ["O", 0.9393, 0.4504, 0.318], ["O", 0.8658, 0.1642, 0.3426], ["O", 0.4958, 0.8146, 0.457], ["La", 0.0168, 0.2884, 0.511], ["La", 0.1799, 0.2659, 0.8206], ["Si", 0.1626, 0.9085, 0.4545], ["O", 0.3152, 0.4433, 0.8786], ["O", 0.6664, 0.2972, 0.2289], ["O", 0.4142, 0.6106, 0.6306], ["O", 0.2026, 0.1806, 0.5783], ["O", 0.4229, 0.6491, 0.7241], ["Si", 0.5123, 0.224, 0.663], ["La", 0.921, 0.7932, 0.3476], ["O", 0.6735, 0.9764, 0.2824], ["O", 0.9717, 0.2031, 0.8462], ["Si", 0.5976, 0.3169, 0.4204], ["O", 0.4934, 0.0738, 0.6649], ["O", 0.4161, 0.4329, 0.5639], ["O", 0.4086, 0.6422, 0.3013], ["O", 0.4018, 0.7652, 0.218], ["O", 0.231, 0.6426, 0.3873], ["O", 0.0367, 0.6363, 0.8302], ["O", 0.1674, 0.9001, 0.3944], ["La", 0.3706, 0.8641, 0.5969], ["O", 0.1743, 0.502, 0.8054], ["O", 0.6453, 0.6438, 0.6022], ["O", 0.4279, 0.8311, 0.8091], ["O", 0.0768, 0.7661, 0.4829], ["O", 0.51, 0.1637, 0.2981], ["O", 0.4441, 0.0843, 0.8133], ["Si", 0.3343, 0.5374, 0.683], ["La", 0.6474, 0.787, 0.6796], ["O", 0.4665, 0.2691, 0.7141], ["O", 0.4108, 0.4165, 0.7807], ["Si", 0.4573, 0.406, 0.7253], ["O", 0.2912, 0.5677, 0.4724], ["O", 0.9994, 0.5616, 0.6479], ["La", 0.2373, 0.2145, 0.4132], ["O", 0.9285, 0.505, 0.2251], ["O", 0.6924, 0.6431, 0.3889], ["O", 0.8242, 0.9746, 0.5267], ["La", 0.3612, 0.863, 0.385], ["O", 0.1691, 0.6023, 0.2666], ["O", 0.1116, 0.009, 0.4738], ["O", 0.748, 0.1967, 0.8845], ["O", 0.7349, 0.3321, 0.3932], ["O", 0.4761, 0.6887, 0.5429], ["O", 0.2454, 0.7574, 0.6822], ["O", 0.4172, 0.2148, 0.6159], ["O", 0.0375, 0.0341, 0.7484], ["O", 0.1926, 0.8997, 0.8096], ["Si", 0.4426, 0.1077, 0.4993], ["Si", 0.8128, 0.0033, 0.5858], ["Si", 0.8485, 0.2291, 0.838], ["O", 0.5334, 0.5954, 0.4649], ["Si", 0.7537, 0.0318, 0.7491], ["O", 0.7038, 0.4383, 0.3141], ["H", 0.9309, 0.5728, 0.2029], ["H", 0.7185, 0.7991, 0.2766], ["H", 0.7613, 0.3689, 0.2247], ["H", 0.4355, 0.7136, 0.2008], ["H", 0.3727, 0.421, 0.8979], ["H", 0.6446, 0.7849, 0.8991], ["H", 0.9901, 0.7384, 0.9102], ["H", 0.25, 0.9191, 0.9146]]}, "definitions": "The barrier for holes is the channel's valence edge less the insulator's, and that for electrons is the insulator's conduction edge less the channel's. By our own rule, the glass's valence edge passes over one filled level for every 20 anions, which in oxides usually puts it 0.2 to 0.7 eV under the highest, and with nitrogen can put it further. Its conduction edge passes over up to as many empty levels that are spread over fewer than ten atoms.", "run_times": ["r²SCAN and HSE06 on the channel in our DFT code, 2 runs (3 to 12 atoms): 24 to 45 s each on 16 vCPUs (AMD EPYC, Intel Xeon).", "melt, quench and vibrations of the glass with PET-MAD, 6 runs (112 atoms): 1,949 to 2,708 s each on 4 vCPUs (AMD EPYC).", "r²SCAN relaxation of the glass in our DFT code, 6 runs (112 atoms): 209 to 543 s each on 16 vCPUs (AMD EPYC).", "levels of the glass in our DFT code, once with HSE06 and twice with dielectric-dependent PBE0, 6 runs (112 atoms): 307 to 638 s each on 16 vCPUs (AMD EPYC).", "melt and quench of the film with PET-MAD, 16 runs (138 atoms): 1,611 to 3,012 s each on 4 vCPUs (AMD EPYC).", "relaxation of the sheet on the film with PET-MAD and D3, 16 runs (174 atoms): 402 to 832 s each on 4 vCPUs (AMD EPYC).", "r²SCAN+rVV10 relaxation of the stack in our DFT code, 16 runs (174 atoms): 75 to 143 s each on 16 vCPUs (AMD EPYC, Intel Xeon)."]}